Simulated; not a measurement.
{"formula": "Ni3Bi4", "space_group": "C2/m", "property": "electric field gradients and quadrupole couplings", "method": {"name": "r²SCAN", "program": "our DFT code", "known_error": "In our tests on 74 crystals, 83 quadrupole couplings of various elements lay typically 10% from the measured ones, and within 25% four times in five, though small ones can be far off."}, "notes": ["The gradients are for atoms at rest. Vzz is the tensor's principal value of largest size. A coupling is the size of eQVzz/h, for the isotope's tabulated quadrupole moment Q (Stone, IAEA, INDC(NDS)-0833, 2021, and for Bi arXiv:2503.19488). A site's number counts its element's sites in the structure's order. The gradients are calculated with harder PAW data than usual, which can change the gradients at elements other than Bi by about a tenth.", "Spin–orbit coupling is left out, which can move the gradients at and beside Bi. In our tests it moved some heavy elements' by next to nothing, and Bi's in Bi₂Se₃ by over half."], "caution": "Some of these results are doubtful; see the notes after them.", "structure": {"cell": {"a": 12.742, "b": 4.035, "c": 6.939, "beta": 122.19}, "sites": [["Ni", "2a", 0, 0, 0], ["Ni", "4i", 0.2454, 0, 0.2491], ["Bi", "4i", 0.1308, 0, 0.4718], ["Bi", "4i", 0.3745, 0, 0.0451]], "relaxed_in": "r²SCAN", "starting_structure": "a calculated one from the Open Quantum Materials Database"}, "values": {"sites": {"Ni1": {"Vzz_1e21_V_per_m2": -2.89, "asymmetry": 0.09, "isotope": "61Ni", "quadrupole_coupling_size_MHz": 11.3, "highest_NQR_line_MHz": 5.67}, "Ni2": {"Vzz_1e21_V_per_m2": -1.22, "asymmetry": 0.51, "isotope": "61Ni", "quadrupole_coupling_size_MHz": 4.8, "highest_NQR_line_MHz": 2.5}, "Bi1": {"Vzz_1e21_V_per_m2": 17.2, "asymmetry": 0.27, "Vzz_axis": "at 49° to its shortest bond (to Ni)", "isotope": "209Bi", "quadrupole_coupling_size_MHz": 176, "highest_NQR_line_MHz": 29.1}, "Bi2": {"Vzz_1e21_V_per_m2": 27.3, "asymmetry": 0.06, "Vzz_axis": "at 81° to its shortest bond (to Ni)", "isotope": "209Bi", "quadrupole_coupling_size_MHz": 278, "highest_NQR_line_MHz": 46.4}}}, "ground_state": {"method": "r²SCAN", "program": "our DFT code", "energy_above_hull_meV_per_atom": 16, "magnetic_order": "none"}, "notes_on_the_results": {"notes": ["By Löwdin's projections, Bi1's p orbital along the axis of Vzz holds 1.04 electrons, and the two across it 1.12 each on average; Bi2's p orbital along the axis of Vzz holds 1.04 electrons, and the two across it 1.15 each on average. These counts move charge from anions to cations, so they compare only between sites with like neighbours, and to about 0.03 electron. In our tests an imbalance of under 0.2 electron followed the gradient poorly.", "The gradient at Ni1 and Ni2 is less sure than the known error says. In our repeats of gradients over 0.3 × 10²¹ V/m² that passed our other checks, our DFT code's and VASP's sizes differed by over a quarter at 17 of 48 sites of Ni and 12 of 44 of Ir, against 4% of all others.", "At Ni1 and Ni2, a coarser mesh of k-points may change the gradient by up to a quarter, or by 0.04 × 10²¹ V/m² where it is small."]}, "run_times": {"this_property": ["Our DFT code, r²SCAN single point with electric field gradients, 2 runs (7 atoms, 800 eV cutoff): 49 s (1,296 k-points) and 94 s (2,560 k-points) on 16 vCPUs (AMD EPYC).", "Our DFT code, r²SCAN single point (7 atoms, 576 k-points): 42 s on 4 vCPUs (AMD EPYC).", "Together these used 41 vCPU-minutes."]}}